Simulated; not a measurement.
{"formula": "CoTiO3", "space_group": "R-3", "property": "relaxed structure and ground state", "method": {"name": "rVV10", "program": "VASP 6.6.1", "in_general": "The crystal is relaxed with density functional theory in VASP, a plane-wave PAW code, using rVV10, a nonlocal van der Waals functional, with spin. DFT starts from a learned potential's guess (PET-MAD or PET-OMat) where that lies near the starting structure, and from the starting structure too where the guess goes far. A few collinear magnetic orders are tried wherever a moment survives, and the relaxation keeps the starting symmetry unless such an order lowers it. All this is at 0 K, for perfectly ordered crystals, without zero-point energy, spin–orbit coupling or a Hubbard U. VASP gives the energies, forces and stresses, and our own optimiser moves the atoms and the cell, with the stress corrected for the finite cutoff.", "caveats": ["This functional's exchange is a GGA's, which makes a magnetic insulator's gap far too narrow, or closes it. In our test rev-vdW-DF2 gave NiCl₂ 1.0 eV, where HSE06 gave 4.2."]}, "notes": ["This functional's exchange is a GGA's, which makes a magnetic insulator's gap far too narrow, or closes it. In our test rev-vdW-DF2 gave NiCl₂ 1.0 eV, where HSE06 gave 4.2."], "values": {"volume_Å3_per_atom": 10.49, "density_g_per_cm3": 4.9, "formation_energy_eV_per_atom": -2.296, "band_gap_eV": 0.35, "least_direct_gap_eV": 0.41, "magnetic_order": "antiferromagnetic", "net_spin_moment_μB_per_formula_unit": 0.0, "largest_atomic_spin_moment_μB": 2.41}, "structure": {"cell": {"a": 5.096, "c": 13.991}, "sites": [["Co", "6c", 0, 0, 0.1456], ["Ti", "6c", 0, 0, 0.355], ["O", "18f", 0.0183, 0.3669, 0.9201]], "relaxed_in": "rVV10", "starting_structure": "a measured one from the Crystallography Open Database", "before_relaxation": {"space_group": "R-3", "cell": {"a": 5.065, "c": 13.92}, "sites": [["Co", "6c", 0, 0, 0.1451], ["Ti", "6c", 0, 0, 0.3535], ["O", "18f", 0.0203, 0.3777, 0.9217]]}}, "measured": ["Measured at an unlisted temperature: a = 5.065 Å and c = 13.920 Å (Newnham et al., Acta Crystallographica 17, 240, 1964; COD 2310633). The relaxed volume is 1.7% larger. In the measured cell, the relaxed fractional coordinates put every atom within 0.06 Å of its measured place."], "notes_on_the_results": {"notes": ["Relaxed CoTiO₃: space group R-3, 10 atoms in the primitive cell, 10.49 Å³ per atom, 4.90 g/cm³", "Neighbours: Co has 6 O (3 at 2.04 and 3 at 2.18 Å) [CoO₆ octahedron, angles 77 to 101°]. Ti has 6 O (3 at 1.90 and 3 at 2.12 Å) [TiO₆ octahedron, uneven bonds, angles 80 to 103°]. O has 2 Ti at 1.90 and 2.12 Å and 2 Co at 2.04 and 2.18 Å. The shortest Co–Ti distance is 2.93 Å, Co–Co 3.00 Å and Ti–Ti 3.00 Å.", "Formation energy: −2.296 eV per atom, from ferromagnetic hcp Co (space group P6_3/mmc), hcp Ti (space group P6_3/mmc) and O₂ molecules.", "Magnetism: antiferromagnetic, with no net moment. Spins are parallel out to 3.00 Å, and opposed in all of the Co–Co pairs at 4.07 Å and in none at 5.10 Å. The spins form alternating (001) layers, 4.7 Å apart. The moments within atomic spheres, whose radii are about 0.4 of each atom's shortest bond and so grow with it, are Co ±2.41, Ti ±0.06, O ±0.08 μB.", "This is the lowest state found from nine collinear starts. On the structure relaxed from parallel spins, rougher runs with fewer k-points give the states these energies in meV per Co, by the share of Co–Co pairs that are opposed: this order (none at 3.00 Å and all at 4.07 Å), −8.7; parallel, 0; 2/3 at 3.00 Å and none at 4.07 Å, +20; 2/3 at 3.00 Å and all at 4.07 Å, +23; all at 3.00 Å and all at 4.07 Å, +36. With each relaxed and with the full k-points, this state lies 9.1 meV per Co below parallel spins. The list leaves out further states, from +101 up.", "Band gap (rVV10): 0.35 eV, indirect. The least direct gap is 0.41 eV. That is in the zone of the magnetic cell, which is twice as large as the crystal's primitive cell and folds its bands."]}, "run_times": {"this_calculation": ["VASP, rVV10 single point, 8 runs (10 atoms): from 40 s (98 k-points, light settings) to 4.4 min (6×6×6 k-mesh, spin-polarised) on 16 vCPUs, summing to 13 min.", "VASP, rVV10 single point, 7 runs (20 atoms, spin-polarised): from 2.4 min (49 k-points, light settings) to 6.2 min (64 k-points, light settings) on 32 vCPUs, summing to 28 min.", "The learned potential PET-OMat, finite-difference Hessian to precondition DFT's relaxation, 4 runs: from 8 s to 13 s (both of those: 10 atoms) on 4 vCPUs (AMD EPYC), summing to 40 s.", "VASP, rVV10 relaxation, 3 runs (10 atoms): from 4.5 min (6×6×6 k-mesh, 3 steps) to 7.0 min (98 k-points, spin-polarised, 3 steps) on 16 vCPUs, summing to 18 min.", "VASP, rVV10 relaxation (20 atoms, 108 k-points, spin-polarised, 3 steps): 7.9 min on 32 vCPUs (AMD EPYC).", "VASP, rVV10 single point with band energies (20 atoms, 108 k-points, bands at 164 k-points, spin-polarised): 24 min on 32 vCPUs (AMD EPYC).", "Together these used 40 vCPU-hours."]}}